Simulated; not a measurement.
{"formula": "C20H14O10Zn", "space_group": "P-1", "property": "electric field gradients and quadrupole couplings", "method": {"name": "r²SCAN+rVV10", "program": "dft", "known_error": "In our tests on 74 crystals, 83 quadrupole couplings of various elements lay typically 10% from the measured ones, and within 25% four times in five, though small ones can be far off."}, "notes": ["The gradients are for atoms at rest. Vzz is the tensor's principal value of largest size. A coupling is the size of eQVzz/h, for the isotope's tabulated quadrupole moment Q (Stone, IAEA, INDC(NDS)-0833, 2021). A site's number counts its element's sites in the structure's order.", "Our tests had no ²H. Where water or a CH₃, NH₃ or NH₄ group turns, a measured coupling is an average, and can be far smaller.", "The remaining notes are on the crystal's structure and ground state.", "In a crystal of molecules, the gap in r²SCAN+rVV10 was typically 35 to 45% narrower than by G₀W₀ in our tests."], "caution": "Some of these results are doubtful; see the notes after them.", "values": {"sites": {"Zn": {"Vzz_1e21_V_per_m2": 5.21, "asymmetry": 0.41, "Vzz_axis": "at 77° to its shortest bond (to O)", "isotope": "67Zn", "quadrupole_coupling_size_MHz": 15.4, "highest_NQR_line_MHz": 4.47}, "H1": {"Vzz_1e21_V_per_m2": 3.18, "asymmetry": 0.12, "isotope": "2H", "quadrupole_coupling_size_MHz": 0.22, "highest_NQR_line_MHz": 0.171}, "H2": {"Vzz_1e21_V_per_m2": 2.82, "asymmetry": 0.07, "isotope": "2H", "quadrupole_coupling_size_MHz": 0.195, "highest_NQR_line_MHz": 0.149}, "H3": {"Vzz_1e21_V_per_m2": 3.11, "asymmetry": 0.11, "isotope": "2H", "quadrupole_coupling_size_MHz": 0.215, "highest_NQR_line_MHz": 0.167}, "H4": {"Vzz_1e21_V_per_m2": 2.75, "asymmetry": 0.06, "isotope": "2H", "quadrupole_coupling_size_MHz": 0.19, "highest_NQR_line_MHz": 0.145}, "H5": {"Vzz_1e21_V_per_m2": 2.9, "asymmetry": 0.06, "isotope": "2H", "quadrupole_coupling_size_MHz": 0.201, "highest_NQR_line_MHz": 0.154}, "H6": {"Vzz_1e21_V_per_m2": 2.71, "asymmetry": 0.04, "isotope": "2H", "quadrupole_coupling_size_MHz": 0.188, "highest_NQR_line_MHz": 0.143}, "H7": {"Vzz_1e21_V_per_m2": 2.66, "asymmetry": 0.05, "isotope": "2H", "quadrupole_coupling_size_MHz": 0.184, "highest_NQR_line_MHz": 0.14}, "C1": {"Vzz_1e21_V_per_m2": -3.56, "asymmetry": 0.39}, "C2": {"Vzz_1e21_V_per_m2": 3.15, "asymmetry": 0.28}, "C3": {"Vzz_1e21_V_per_m2": 2.89, "asymmetry": 0.06}, "C4": {"Vzz_1e21_V_per_m2": 2.36, "asymmetry": 0.35}, "C5": {"Vzz_1e21_V_per_m2": -4.01, "asymmetry": 0.39}, "C6": {"Vzz_1e21_V_per_m2": 4.74, "asymmetry": 0.13}, "C7": {"Vzz_1e21_V_per_m2": 2.08, "asymmetry": 0.26}, "C8": {"Vzz_1e21_V_per_m2": -1.49, "asymmetry": 0.84}, "C9": {"Vzz_1e21_V_per_m2": 3.49, "asymmetry": 0.15}, "C10": {"Vzz_1e21_V_per_m2": 3.88, "asymmetry": 0.22}, "O1": {"Vzz_1e21_V_per_m2": -11.5, "asymmetry": 0.84, "isotope": "17O", "quadrupole_coupling_size_MHz": 7.12, "highest_NQR_line_MHz": 1.93}, "O2": {"Vzz_1e21_V_per_m2": -12.9, "asymmetry": 0.47, "isotope": "17O", "quadrupole_coupling_size_MHz": 7.98, "highest_NQR_line_MHz": 2.3}, "O3": {"Vzz_1e21_V_per_m2": 15.0, "asymmetry": 0.06, "isotope": "17O", "quadrupole_coupling_size_MHz": 9.29, "highest_NQR_line_MHz": 2.78}, "O4": {"Vzz_1e21_V_per_m2": -12.7, "asymmetry": 0.62, "isotope": "17O", "quadrupole_coupling_size_MHz": 7.84, "highest_NQR_line_MHz": 2.21}, "O5": {"Vzz_1e21_V_per_m2": -12.3, "asymmetry": 0.74, "isotope": "17O", "quadrupole_coupling_size_MHz": 7.58, "highest_NQR_line_MHz": 2.09}}}, "structure": {"cell": {"a": 6.54, "b": 6.691, "c": 10.324, "alpha": 84.52, "beta": 89.52, "gamma": 66.65}, "sites": [["Zn", "1a", 0, 0, 0], ["H", "2i", 0.1312, 0.3079, 0.9283], ["H", "2i", 0.0873, 0.3116, 0.4592], ["H", "2i", 0.129, 0.5893, 0.0724], ["H", "2i", 0.1597, 0.3147, 0.6961], ["H", "2i", 0.156, 0.8059, 0.3794], ["H", "2i", 0.2258, 0.2928, 0.2323], ["H", "2i", 0.461, 0.7483, 0.225], ["C", "2i", 0.2197, 0.8127, 0.7597], ["C", "2i", 0.2502, 0.2892, 0.4963], ["C", "2i", 0.2914, 0.2903, 0.627], ["C", "2i", 0.3223, 0.7767, 0.4138], ["C", "2i", 0.3664, 0.7756, 0.5451], ["C", "2i", 0.3895, 0.2651, 0.2713], ["C", "2i", 0.4213, 0.258, 0.4074], ["C", "2i", 0.4397, 0.7647, 0.8117], ["C", "2i", 0.484, 0.7534, 0.9551], ["C", "2i", 0.4946, 0.7433, 0.3283], ["O", "2i", -0.0008, 0.2859, 0.8989], ["O", "2i", 0.0472, 0.8537, 0.8198], ["O", "2i", 0.1952, 0.811, 0.6282], ["O", "2i", 0.3245, 0.3732, 0.0017], ["O", "2i", 0.334, 0.8715, 0.0249]], "relaxed_in": "r²SCAN+rVV10", "starting_structure": "a measured one from the Crystallography Open Database"}, "ground_state": {"method": "r²SCAN+rVV10", "program": "dft", "energy_above_hull_meV_per_atom": 190, "magnetic_order": "none"}, "notes_on_the_results": {"notes": ["Where the asymmetry is near 1, Vzz's sign and axis say little."]}, "run_times": {"this_property": ["r²SCAN+rVV10 single point with electric field gradients (45 atoms, 90 k-points): 20 s on 16 vCPUs (Intel Xeon)."]}}